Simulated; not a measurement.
{"formula": "Dy2Tl", "space_group": "Pmmn", "property": "relaxed structure and formation energy", "method": {"name": "r²SCAN", "program": "our DFT code", "known_error": "On compounds of trivalent lanthanides with 4f in the core in our tests, it missed measured volumes by 1.5% and five formation enthalpies by 0.1 eV per atom on average. Its competing phases and elements may have used one too. Put on one zero, their energies agreed within 0.13 meV per atom in nine of ten, but about one magnetic run in fifty ended in another state."}, "notes": ["A learned potential took the relaxation's first steps, and DFT finished it. No distortion of lower symmetry was looked for, except any that an order of spins or orbitals brings, so the crystal may be unstable against one.", "The values with spin–orbit coupling rest on a further run, with no atom moved and the spins started along c. All the others leave it out. In our tests on six compounds, our DFT code and VASP differed by 0.01 eV per atom on average in the coupling's effect on the formation energy. The coupling's change in the states at the Fermi level is from a coarse mesh of k-points, which in our tests left it up to 0.06 per eV per atom off.", "The hull is built from a list of measured and predicted phases of these elements, in the same method. Most of those were relaxed by a learned potential and then loosely by DFT, which in a few left the potential's cell as it was.", "The states at the Fermi level are averaged over about 0.1 eV.", "A label such as Dy1 counts that element's sites, in the structure's order.", "Dy is calculated as trivalent, with its 4f electrons held in the core, so their moment and levels are left out. Its PAW file is pslibrary's, regenerated with an added f projector that was set by agreement with VASP.", "Its values with spin–orbit coupling are our DFT code's without it, plus the changes that VASP finds in r²SCAN, since our DFT code can't add it with our PAW files that hold 4f electrons in the core."], "caution": "Some of these results are doubtful; see the notes after them.", "structure": {"origin_choice": 2, "cell": {"a": 5.39, "b": 6.694, "c": 9.235}, "sites": [["Dy", "2a", 0.25, 0.25, 0.078], ["Dy", "2b", 0.25, 0.75, 0.408], ["Dy", "4e", 0.25, 0.5126, 0.7421], ["Tl", "2a", 0.25, 0.25, 0.4163], ["Tl", "2b", 0.25, 0.75, 0.0782]], "relaxed_in": "r²SCAN", "before_relaxation": {"source": "a measured one from the Crystallography Open Database", "space_group": "P6_3/mmc", "cell": {"a": 5.301, "c": 6.652}, "sites": [["Dy", "2a", 0, 0, 0], ["Dy", "2c", "1/3", "2/3", 0.25], ["Tl", "2d", "1/3", "2/3", 0.75]]}}, "values": {"formation_energy_eV_per_atom": -0.381, "energy_above_hull_meV_per_atom": 19, "band_gap_eV": 0.0, "states_at_fermi_level_per_eV_per_atom": 0.46, "unenhanced_sommerfeld_coefficient_mJ_per_K2_per_mol_of_atoms": 1.09, "density_g_per_cm3": 10.55, "volume_Å3_per_atom": 27.77, "magnetic_order_without_4f_moments": "ferromagnetic", "kind_of_order_is_decided_in_this_method": false, "net_moment_without_4f_moments_μB_per_formula_unit": 0.88, "formation_energy_with_spin_orbit_eV_per_atom": -0.408, "band_gap_with_spin_orbit_eV": 0.0, "states_at_fermi_level_with_spin_orbit_per_eV_per_atom": 0.49, "dimensions_of_bonding": 3, "is_polar": false, "nearest_neighbours_Å": {"Dy–Tl": 3.05, "Dy–Dy": 3.18}, "neighbours": {"Dy1": "5 Tl (2 at 3.06, 1 at 3.12 and 2 at 3.35 Å) and 6 Dy (4 at 3.54 and 2 at 3.57 Å)", "Dy2": "5 Tl (1 at 3.05, 2 at 3.15 and 2 at 3.35 Å) and 6 Dy (2 at 3.47 and 4 at 3.50 Å)", "Dy3": "8 Dy at 3.18 to 3.57 Å and 6 Tl at 3.45 to 3.62 Å", "Tl1": "11 Dy at 3.12 to 3.48 Å", "Tl2": "11 Dy at 3.05 to 3.62 Å"}, "lowest_mixture_of_other_formulas": [{"formula": "Dy3Tl2", "space_group": "I4/mcm", "share_of_atoms": 0.833, "formation_energy_eV_per_atom": -0.479, "structure_is_by_analogy": true}, {"formula": "Dy", "share_of_atoms": 0.167}], "energy_above_that_mixture_meV_per_atom": 19}, "measured": ["Measured at an unlisted temperature, in space group P6_3/mmc: a = 5.301 Å and c = 6.652 Å (Saccone et al., Journal of the Less-Common Metals 136, 249, 1988; COD 1525191). The relaxed volume is 2.9% larger. The relaxed crystal is less symmetric than the measured one: its cell's shape differs by strains of up to 0.7%, and its atoms are displaced by up to 0.11 Å. The measured crystal has half as many atoms in its primitive cell.", "Measured on Dy2Tl (P63/mmc): volume 26.98 Å³/atom (diffraction)."], "notes_on_the_results": {"notes": ["Its only moments lie outside the 4f shells of Dy. The real crystal's order would be set by the 4f moments, which are left out.", "The crystal's relaxation began in space group P6_3/mmc with 6 atoms in the primitive cell, and didn't keep that symmetry.", "The formation energy is relative to hcp Dy (with weak ferromagnetic 5d moments in r²SCAN; another order or stacking of that metal may lie slightly lower) and hcp Tl.", "Another structure of this formula, a measured one (COD 1525191) in space group P6_3/mmc, lies 5 meV per atom above the crystal, which counts as a tie, and has nearly the same volume.", "Formation energies here have false steps from one lanthanide to the next. The energy above the hull mostly cancels these steps. These calculations overstate the lanthanides' contraction. In our r²SCAN tests against measured cells, insulators' volumes were typically 2% too large with Pr or Nd and 1 to 2% too small with Dy to Tm, against 0.5% too large with Y, La or Lu.", "The magnetic order is undecided, since the lowest states are too close to rank with confidence. DFT often gives a metal weak moments, outside its 4f shells, that the real one lacks, so this one's may not be real.", "Its lanthanide's own metal may have a lower magnetic order or stacking than we have counted, which could raise the energy above the hull slightly."]}, "run_times": {"relaxation_and_ground_state": ["Our DFT code, r²SCAN single point, 7 runs (6 atoms): from 8 s (384 k-points, light settings) to 49 s (1,152 k-points, spin-polarised) on 4 vCPUs (AMD EPYC), summing to 2.6 min.", "Our DFT code, r²SCAN single point, 7 runs (spin-polarised): from 14 s (12 atoms, 192 k-points, light settings) to 66 s (24 atoms, 288 k-points) on 16 vCPUs (AMD EPYC), summing to 3.9 min.", "Our DFT code, r²SCAN relaxation, 3 runs (spin-polarised): from 10 s (6 atoms, 294 k-points, 6 steps) to 1.9 min (24 atoms, 288 k-points, 4 steps) on 16 vCPUs (AMD EPYC), summing to 3.2 min.", "Our DFT code, r²SCAN single point, 2 runs (6 atoms, 384 k-points, spin-polarised, light settings): 28 s to 3.6 min each on 4 vCPUs (AMD EPYC).", "Our DFT code, r²SCAN single point (12 atoms, 192 k-points, spin-polarised, light settings): 23 s on 16 vCPUs (AMD EPYC).", "Our DFT code, r²SCAN single point with band energies (12 atoms, 280 k-points, bands at 150 k-points, spin-polarised): 37 s on 16 vCPUs (AMD EPYC)."]}}